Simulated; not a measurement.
{"formula": "La2HfVN5", "space_group": "Cmc2_1", "property": "surface energy and band edges", "of": {"face": "(0 2 1)", "terminations": ["N, with Hf at 0.70 Å beneath it as cut", "N, with N at 0.38 Å beneath it as cut"]}, "method": {"name": "r²SCAN on a slab", "program": "dft"}, "notes": ["The cut isn't flat, but goes round some atoms.", "The cut breaks 13.8 La–N (2.67 to 2.97 Å), 4.6 Hf–N (2.41 Å) and 4.6 V–N (1.79 Å) bonds per nm², for the two new faces together.", "The slab's two sides differ, so its energy and stress are their means, and any pair of numbers is in the order of the terminations.", "The slab is bare and stoichiometric. A learned potential (PET-OMat) chose its cut.", "The values leave out spin–orbit coupling.", "The remaining notes are on the crystal's structure and ground state.", "The gap in r²SCAN is typically 20 to 30% too narrow, by our tests."], "caution": "Some of these results are doubtful; see the notes after them.", "structure": {"cell": {"a": 3.385, "b": 14.308, "c": 10.668}, "sites": [["La", "4a", 0, 0.1142, 0], ["La", "4a", 0, 0.136, 0.3448], ["Hf", "4a", 0, 0.2028, 0.6397], ["V", "4a", 0, 0.4494, 0.2416], ["N", "4a", 0, 0.0353, 0.6657], ["N", "4a", 0, 0.2929, 0.0132], ["N", "4a", 0, 0.3284, 0.2843], ["N", "4a", 0, 0.3432, 0.6653], ["N", "4a", 0, 0.4953, 0.8857]], "relaxed_in": "r²SCAN", "starting_structure": "a calculated one from the Alexandria database", "slab": {"atoms": 54, "thickness_A": 17.8, "surface_cell": {"a": 3.39, "b": 12.96, "gamma": 82.5}}}, "values": {"mean_surface_energy_J_per_m2": null, "ionisation_energy_eV": null, "electron_affinity_eV": null}, "ground_state": {"method": "r²SCAN", "program": "dft", "energy_above_hull_meV_per_atom": 23, "magnetic_order": "none"}, "notes_on_the_results": {"notes": ["As cut, the slab has an electric field inside, from a polar cut or from charge that passes between its sides, and it wasn't relaxed. Another termination of this face needn't have one. Such a field tilts a slab's levels, and makes its energy depend on its thickness. So its figures are unreliable, and none is given as a value."], "on_the_method": {"known_error": "None applies, since it gives no value."}}, "run_times": {"this_property": ["The learned potential PET-OMat, first guess at the structure, which DFT may not use (18 atoms): 10 s on 4 vCPUs (AMD EPYC).", "The learned potential PET-OMat, screening and relaxations of candidate slabs, 4 runs (at most 128 atoms): from 77 s (1 face) to 6.5 min (13 faces) on 16 vCPUs (AMD EPYC), summing to 13 min.", "r²SCAN relaxation in a fixed cell, 4 runs (cell with vacuum): from 29 s (36 atoms, 10 k-points, 7 steps) to 4.2 min (162 atoms, 4 k-points, 7 steps) on 16 vCPUs (Intel Xeon), summing to 7.3 min.", "r²SCAN single point, 6 runs: from 35 s (18 atoms, 54 k-points) to 76 s (36 atoms, 12 k-points, cell with vacuum) on 4 vCPUs (Intel Xeon), summing to 5.3 min.", "r²SCAN single point, 10 runs: from 35 s (54 atoms, 12 k-points, cell with vacuum) to 5.3 min (54 atoms, 80 k-points, cell with vacuum) on 16 vCPUs (Intel Xeon), summing to 20 min.", "r²SCAN single point with band energies, 2 runs (cell with vacuum): 96 s (54 atoms, 12 k-points, bands at 23 k-points) and 12 min (162 atoms, 4 k-points, bands at 12 k-points) on 16 vCPUs (Intel Xeon).", "r²SCAN single point with band energies, 2 runs (18 atoms, bands at 1 k-point): 21 s (24 k-points) and 36 s (81 k-points) on 4 vCPUs (Intel Xeon).", "HSE06 single point with band energies (18 atoms, 81 k-points, bands at 3 k-points): 2.0 min on 16 vCPUs (Intel Xeon).", "HSE06 single point, 2 runs (cell with vacuum): 3.6 min (36 atoms, 8 k-points) and 5.9 min (108 atoms, 2 k-points) on 16 vCPUs (Intel Xeon).", "Together these used 18 vCPU-hours.", "These runs were for 4 cuts of its faces together."]}}